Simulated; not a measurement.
{"formula": "BaSrPdSi3", "space_group": "Fmmm", "property": "orbital make-up of the electronic states", "method": {"name": "r²SCAN, with Löwdin's projections of the states", "program": "our DFT code", "known_error": "In our tests on 61 crystals, our DFT code and VASP agreed within 0.05 eV on a centre and 1 point on a share nine times in ten, but another choice of orbitals often changes a share by 10 to 60% of itself, and typically moves a centre by 0.1 eV, or by 0.3 for an early metal's d and 0.7 for a metal's p."}, "notes": ["Our DFT code projects the states on free atoms' orbitals, made orthogonal by Löwdin's method, and our own script averages over energy, so counts and shares are approximate.", "A shell's centre is the mean energy of the middle 80% of its filled states, over all its element's atoms, and its marks are the means around their 10% and 90% points. Its count includes its share of the bonds, so a formally empty shell has one too.", "Energies are from the Fermi level, and states are counted down to −12 eV, or −17 for Ba 5p and Si 3p. A shell may have gaps between its marks, so its centre is a mean and needn't be a level. Weight in a distant band can pull a mark far out, and the centre too.", "Densities of states are of both spins, and are converged to about 5%, except beside narrow peaks and in dips. Those at the Fermi level are averaged over about 0.1 eV, so beside a steep edge they take in its tail.", "The rest of the states lies in shells that aren't named, such as most elements' outer s, or in no orbital, as between the atoms. Most metals' empty p shells aren't projected on, so their neighbours' counts and shares take in part of that weight.", "The empty d shells of Ba and Sr are projected on for the shares, and not for the counts.", "The d shells of Ba and Sr are wide enough to take in part of the neighbours' states, so their weight at the Fermi level can be too high.", "These states are calculated without spin–orbit coupling, which would split Ba 5p."], "values": {"filled_shells": {"Ba 5p": {"electrons_per_atom": 6.0, "centre_eV": -13.2, "lower_mark_eV": -13.4, "upper_mark_eV": -12.0}, "Pd 4d": {"electrons_per_atom": 9.4, "centre_eV": -3.12, "lower_mark_eV": -4.3, "upper_mark_eV": -1.7}, "Si 3p": {"electrons_per_atom": 3.3, "centre_eV": -2.53, "lower_mark_eV": -6.6, "upper_mark_eV": -0.5}}, "states_at_the_fermi_level_per_eV_per_atom": 0.42, "mean_states_per_eV_per_atom_in_ranges_from_the_fermi_level": {"−1.5 to 0 eV": 0.62, "−0.3 to 0 eV": 0.42, "0 to 0.3 eV": 0.42, "0 to 1.5 eV": 0.32}, "shares_at_the_fermi_level_percent": {"Si 3p": 51, "Ba 5d": 18, "Sr 4d": 12, "Pd 4d": 10, "the rest": 9}, "states_at_the_fermi_level_per_eV_per_atom_of_its_element": {"Ba 5d": 0.44, "Sr 4d": 0.31, "Pd 4d": 0.25, "Si 3p": 0.43}}, "structure": {"cell": {"a": 8.428, "b": 9.687, "c": 14.438}, "sites": [["Ba", "8h", 0, 0.2466, 0], ["Sr", "8f", 0.25, 0.25, 0.25], ["Pd", "8i", 0, 0, 0.1681], ["Si", "8i", 0, 0, 0.3334], ["Si", "16n", 0.2469, 0, 0.415]], "relaxed_in": "r²SCAN", "starting_structure": "a calculated one from the Open Quantum Materials Database"}, "ground_state": {"method": "r²SCAN", "program": "our DFT code", "energy_above_hull_meV_per_atom": 6, "magnetic_order": "none"}, "notes_on_the_results": {"notes": ["Within 1.5 eV of the Fermi level the density of states, per eV and atom and averaged over about 0.1 eV, is highest (0.89) at −1.30 eV. It stays above half of that from −1.98 to −0.23 eV, which reaches beyond those 1.5 eV. Within 1.5 eV of the Fermi level it is lowest (0.16) at +0.60 eV."]}, "run_times": {"this_property": ["Our DFT code, r²SCAN single point with density of states, 2 runs (12 atoms, 6×6×6 k-mesh, 11×11×11 k-mesh for the density of states): 31 to 44 s each on 16 vCPUs (AMD EPYC).", "Of these, the runs added for the analysis of the shells (methods run: r²SCAN) used 12 vCPU-minutes.", "Of these, the runs added for the analysis of the Fermi level (methods run: r²SCAN) used 8.3 vCPU-minutes.", "A calculation may also rest on runs that weren't added for it."]}}